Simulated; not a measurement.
{"formula": "ScTa(PO4)2(SO4)", "space_group": "Cc", "property": "electric field gradients and quadrupole couplings", "method": {"name": "r²SCAN", "program": "dft", "known_error": "In our tests on 74 crystals, 83 quadrupole couplings of various elements lay typically 10% from the measured ones, and within 25% four times in five, though small ones can be far off."}, "notes": ["The gradients are for atoms at rest. Vzz is the tensor's principal value of largest size. A coupling is the size of eQVzz/h, for the isotope's tabulated quadrupole moment Q (Stone, IAEA, INDC(NDS)-0833, 2021). A site's number counts its element's sites in the structure's order.", "Spin–orbit coupling is left out, which can move the gradients at and beside Ta. In our tests it moved some heavy elements' by next to nothing, and Bi's in Bi₂Se₃ by over half.", "The remaining notes are on the crystal's structure and ground state.", "In a wide-gap oxide of Ti, V, Nb, Ta, Mo or W, the gap in r²SCAN is typically 0 to 15% below the measured edge of absorption, by our tests."], "values": {"sites": {"Sc": {"Vzz_1e21_V_per_m2": 4.69, "asymmetry": 0.19, "Vzz_axis": "towards a neighbouring O", "isotope": "45Sc", "quadrupole_coupling_size_MHz": 24.9, "highest_NQR_line_MHz": 5.32}, "Ta": {"Vzz_1e21_V_per_m2": -19.4, "asymmetry": 0.45, "isotope": "181Ta", "quadrupole_coupling_size_MHz": 1490, "highest_NQR_line_MHz": 313}, "P1": {"Vzz_1e21_V_per_m2": -5.28, "asymmetry": 0.46}, "P2": {"Vzz_1e21_V_per_m2": -4.46, "asymmetry": 0.48}, "S": {"Vzz_1e21_V_per_m2": -2.79, "asymmetry": 0.35, "isotope": "33S", "quadrupole_coupling_size_MHz": 4.68, "highest_NQR_line_MHz": 2.39}, "O1": {"Vzz_1e21_V_per_m2": 8.72, "asymmetry": 0.05, "isotope": "17O", "quadrupole_coupling_size_MHz": 5.4, "highest_NQR_line_MHz": 1.62}, "O2": {"Vzz_1e21_V_per_m2": 8.95, "asymmetry": 0.04, "isotope": "17O", "quadrupole_coupling_size_MHz": 5.54, "highest_NQR_line_MHz": 1.66}, "O3": {"Vzz_1e21_V_per_m2": 9.83, "asymmetry": 0.1, "isotope": "17O", "quadrupole_coupling_size_MHz": 6.08, "highest_NQR_line_MHz": 1.82}, "O4": {"Vzz_1e21_V_per_m2": 13.6, "asymmetry": 0.09, "isotope": "17O", "quadrupole_coupling_size_MHz": 8.43, "highest_NQR_line_MHz": 2.52}, "O5": {"Vzz_1e21_V_per_m2": 9.78, "asymmetry": 0.05, "isotope": "17O", "quadrupole_coupling_size_MHz": 6.05, "highest_NQR_line_MHz": 1.82}, "O6": {"Vzz_1e21_V_per_m2": 9.67, "asymmetry": 0.02, "isotope": "17O", "quadrupole_coupling_size_MHz": 5.98, "highest_NQR_line_MHz": 1.8}, "O7": {"Vzz_1e21_V_per_m2": 15.1, "asymmetry": 0.12, "isotope": "17O", "quadrupole_coupling_size_MHz": 9.36, "highest_NQR_line_MHz": 2.8}, "O8": {"Vzz_1e21_V_per_m2": 14.8, "asymmetry": 0.13, "isotope": "17O", "quadrupole_coupling_size_MHz": 9.14, "highest_NQR_line_MHz": 2.73}, "O9": {"Vzz_1e21_V_per_m2": 13.8, "asymmetry": 0.1, "isotope": "17O", "quadrupole_coupling_size_MHz": 8.56, "highest_NQR_line_MHz": 2.56}, "O10": {"Vzz_1e21_V_per_m2": 9.45, "asymmetry": 0.12, "isotope": "17O", "quadrupole_coupling_size_MHz": 5.85, "highest_NQR_line_MHz": 1.75}, "O11": {"Vzz_1e21_V_per_m2": 8.97, "asymmetry": 0.14, "isotope": "17O", "quadrupole_coupling_size_MHz": 5.55, "highest_NQR_line_MHz": 1.66}, "O12": {"Vzz_1e21_V_per_m2": 8.75, "asymmetry": 0.15, "isotope": "17O", "quadrupole_coupling_size_MHz": 5.41, "highest_NQR_line_MHz": 1.62}}}, "structure": {"cell": {"a": 15.18, "b": 8.751, "c": 9.067, "beta": 124.71}, "sites": [["Sc", "4a", -0.0054, 0.2489, -0.0081], ["Ta", "4a", 0.2143, 0.2593, 0.6401], ["P", "4a", 0.1087, 0.4689, 0.8177], ["P", "4a", 0.4621, 0.3881, 0.8112], ["S", "4a", 0.2474, 0.0949, 0.3266], ["O", "4a", 0.0345, 0.4352, 0.1575], ["O", "4a", 0.0551, 0.3591, 0.8687], ["O", "4a", 0.067, 0.1875, 0.4737], ["O", "4a", 0.1511, 0.1647, 0.1777], ["O", "4a", 0.1889, 0.4257, 0.4818], ["O", "4a", 0.1835, 0.3763, 0.7812], ["O", "4a", 0.256, 0.1181, 0.4972], ["O", "4a", 0.2424, 0.0745, 0.7995], ["O", "4a", 0.3404, 0.1532, 0.3374], ["O", "4a", 0.3662, 0.3038, 0.7968], ["O", "4a", 0.4594, 0.4455, 0.3478], ["O", "4a", 0.453, 0.3607, 0.6402]], "relaxed_in": "r²SCAN", "starting_structure": "a calculated one from the Materials Project"}, "ground_state": {"method": "r²SCAN", "program": "dft", "energy_above_hull_meV_per_atom": 17, "magnetic_order": "none"}, "run_times": {"this_property": ["r²SCAN single point with electric field gradients (34 atoms, 72 k-points): 10 s on 16 vCPUs (AMD EPYC)."]}}